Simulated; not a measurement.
{"property": "capture of carriers at a defect's level", "host": "monoclinic HfO₂", "formula": "HfO2", "space_group": "P2_1/c", "defect": "Sn on a site of Hf next to Sr on a site of Hf", "symbol": "Sn_Hf–Sr_Hf", "level": "(0/-1)", "series": ["Capture at the levels of Sn_Hf–Sr_Hf in monoclinic HfO₂", "Capture at the (0/-1) level of Sn_Hf in monoclinic HfO₂, alone and with a neighbouring defect", "Capture at the (0/-1) level of Sr_Hf in monoclinic HfO₂, alone and with a neighbouring defect"], "method": "Every value is calculated by DFT, and not measured, in our plane-wave PAW DFT code. Each is under its method's name: the screened hybrid HSE06; DD-r²SCAN, which is r²SCAN with a share of 1/ε∞ = 0.22 of unscreened exact exchange; the middle-range hybrid HISS; or plain r²SCAN, whose gap is too narrow. The cell has 144 sites, on r²SCAN's lattice, with one mean-value k-point and smooth cutoffs centred on 510 eV (HSE06 and HISS) and 540 eV (DD-r²SCAN and r²SCAN). Each charge's start came from a search of many sites, shapes and spins in r²SCAN and HSE06, on an earlier build. HSE06 relaxed those starts. To find two states that a downhill path joins, one charge's structure is then given the other charge and relaxed. Each method relaxed both states at those spins, and followed each along the line through the minima, with closed shells kept unpolarised. Lower electronic states were searched for at both minima's structures, and not at the other points. The points take a looser SCF tolerance than the default, which moved a test's energy by under 0.2 meV. Where the carrier leaves its orbital on the defect, the difference of the two curves is extended as a straight line. Levels have Kumagai and Oba's correction (Phys. Rev. B 89, 195205), and count from that method's own band edges. The ions beyond the cell are added, as a second vibration that a point charge displaces, to the relaxation energies, Huang–Rhys factors, light, barriers and cross-sections. Cross-sections follow Alkauskas, Yan and Van de Walle (Phys. Rev. B 90, 075202), on each method's anharmonic curves. All take HSE06's electron–phonon coupling with the bands within 26 meV of the edge, uncorrected for the cell's charge, and a point charge's Sommerfeld factor at HSE06's harmonic mean mass. That analysis is by our own code. There is no spin–orbit coupling, dispersion term, vibrational entropy or narrowing of the gap by vibrations.", "lab_check": {"result": "This kind missed most of the marks that were set before it was compared with measurements. Only its levels passed. The figures are HSE06's, mostly for Si, Ge and GaN, and no gate oxide or silicon nitride was checked.", "levels": "Passed in HSE06 and DD-r²SCAN, and missed in the other two. 55 of 57 were found, and missed by 0.13 eV on average (10% of the gap), and by up to 0.67. DD-r²SCAN's missed by 0.13, HISS's by 0.18 and r²SCAN's by 0.28. Differences within a host missed by 0.14 eV, which is 90% of their mean size, though those over 0.2 eV had the right sign in 93% of pairs. The only three in oxides (Ga₂O₃ and ZnO) were all about 0.4 eV too shallow (34 to 71% of their depth). HSE06's gaps of GaN and AlN are 8% too narrow, and the other hybrids' 5 to 16% too wide. Oxides' gaps may be further off.", "relaxation_energies": "Missed. 20 were too large by 0.17 eV on average (53% of the measured mean), as an offset and not a factor, and the other hybrids' were larger still. In GaN about 0.07 eV of that comes from how the measured ones are defined. Changes within a host were good to 28%, and those over 0.1 eV had the right sign in 96% of pairs. Ten phonon energies were 37% too low, largely as they leave out the ions beyond the cell.", "light": "Missed. All 16 energies were too low, by 0.45 eV on average (17%; DD-r²SCAN's missed by 12% and HISS's by 11%) and by up to 1.3 in ZnO, though changes over 0.2 eV within a host all had the right sign. Ten widths in GaN were within 11% on average, but their order was unreliable.", "cross_sections": "Missed badly. 30 of 44 got a value. The 16 that release under three times their relaxation energy were off by a median factor of 10, and by up to 10⁵. The other 14 were off by a median factor of about 6,000, and by up to 10¹⁰ or more, nearly all too low, as were all 7 at attractive centres.", "barriers": "Missed. The cross-sections' own had a value for only 11, which missed by 0.02 eV on average, or as much as their size. Of the 16 classical barriers on the curves, 8 were under 0.1 eV, and the rest were 0.12 to 2.3 eV. So a high barrier or a small cross-section here doesn't show that the real capture is slow."}, "known_error": "A random sample, of 69 levels of 25 defects, was repeated in HSE06 in a cell about twice as large, at one k-point. In gaps over 2 eV the levels moved by 0.3% of the gap on average, the relaxation energies by 1.5% of their mean and the barriers by 5% of theirs. In narrower gaps those were 1.3%, 7% and 27%, the last mostly in a few cases. Cross-sections typically moved under twofold, but at worst by over 10⁵ (in Ge). By the later, fuller set of those repeats, about one in nine distances between the minima, and one in seven Huang–Rhys factors, moved by 10% or more. Searching 26 crossings in all coordinates changed their barriers by about 20% of their mean, and lowered 5 by over 0.1 eV. In a small cell, VASP's HSE06 repeated 172 sums of the two relaxation energies to 0.3% of their mean in the wider gaps, and to 0.5% in the narrower. In one more it ended in another electronic state, and was 55% higher. A barrier that rests on an extended curve is rough. Searching 61 defects again, with three times the random moves, found a lower state at 7 of their 183 stable charges (4%).", "definitions": "Q is the mass-weighted distance along the straight line from the higher charge's minimum (x = 0) to the lower's (x = 1). A charge's relaxation energy is its energy at the other's structure above its own minimum. Its phonon energy is from the cell's curvature along Q about that minimum, and its Huang–Rhys factor counts the phonons in its relaxation. A barrier on the curves is the least classical energy at which the two states meet, with the carrier at its band's edge. Tunnelling or a crossing off the line can make a real activation energy far lower, and a repulsive centre's field adds to it. Marcus's is (released − λ)²/4λ, for the mean relaxation energy λ, where the two are within twofold. A capture is inverted if it releases more than the final charge's relaxation energy. Light's energies are vertical ones, between the level and that band's edge. They're given where they lie in the gap and both charges keep the carrier on the defect, and don't show that it glows. A width is at half height, for a Gaussian. It takes one vibration along the line for all those in the cell, and so is narrower than they would give wherever soft and stiff ones both take part. A cross-section is for direct capture by many phonons alone, into one final structure, and is the coefficient over √(3kT/m), with the density-of-states mass. It leaves out capture through excited or hydrogen-like states, other vibrations, Auger capture and light, so a real one can be far larger. The carrier is taken to be in its band, though many oxides trap holes by themselves. A host's atom between the sites, with an empty site beside it, has sometimes just swung aside by about 1 Å, with its bonds whole. A small v is a vacancy.", "notes_with_values_in_HSE06_unless_they_name_another_method": ["In this host HSE06 traps a hole with no defect, about 0.11 eV from its band's edge. So a defect binds one only by as much as its level is deeper than that.", "Some of these results are doubtful; see the notes after them."], "band_gap_eV": {"HSE06": 5.72, "DD-r²SCAN": 6.58, "HISS": 6.58, "r²SCAN": 4.59}, "level_above_valence_band_eV": {"HSE06": 1.34, "DD-r²SCAN": 1.62, "HISS": 1.95, "r²SCAN": 0.33}, "distance_between_the_minima_u½Å": {"HSE06": 3.84, "DD-r²SCAN": 3.79, "HISS": 3.73, "r²SCAN": 4.05}, "longest_move_of_an_atom_Å": {"HSE06": 0.45, "DD-r²SCAN": 0.43, "HISS": 0.44, "r²SCAN": 0.44}, "part_of_each_relaxation_energy_from_ions_beyond_the_cell_eV": 0.28, "states": [{"charge": 0, "net_spin_μB": 0, "structure_in_HSE06": "One O lies between the sites, with 1 O at 1.45 Å, 1 Sn at 2.05 Å, 2 Hf at 2.14 to 2.83 Å and 1 Sr at 2.80 Å. One Sn lies 0.41 Å from a 7-fold site of Hf, with 6 O at 1.98 to 2.14 Å. One Sr lies 0.32 Å from a 7-fold site of Hf, with 7 O at 2.26 to 2.80 Å. A 3-fold site of O is empty, 1.07 Å from the O, 2.39 Å from the Sn and 1.76 Å from the Sr.", "relaxation_energy_eV": {"HSE06": 2.19, "DD-r²SCAN": 2.32, "HISS": 2.88, "r²SCAN": 1.02}, "phonon_energy_meV": {"HSE06": 62, "DD-r²SCAN": 63, "HISS": 68, "r²SCAN": 54}, "Huang_Rhys_factor": {"HSE06": 34.0, "DD-r²SCAN": 36.0, "HISS": 41.0, "r²SCAN": 17.0}}, {"charge": -1, "net_spin_μB": 1, "structure_in_HSE06": "One Sn lies on a 7-fold site of Hf, with 6 O at 1.99 to 2.14 Å. One Sr lies on a 7-fold site of Hf, with 7 O at 2.27 to 2.52 Å. Those two atoms are 3.83 Å apart.", "relaxation_energy_eV": {"HSE06": 4.29, "DD-r²SCAN": 4.42, "HISS": 4.72, "r²SCAN": 3.94}, "phonon_energy_meV": {"HSE06": 37, "DD-r²SCAN": 38, "HISS": 40, "r²SCAN": 32}, "Huang_Rhys_factor": {"HSE06": 110.0, "DD-r²SCAN": 110.0, "HISS": 120.0, "r²SCAN": 120.0}}], "electron_capture": {"reaction": "Sn_Hf–Sr_Hf(0) + e⁻ → Sn_Hf–Sr_Hf(-1)", "centre": "neutral", "energy_released_eV": {"HSE06": 4.38, "DD-r²SCAN": 4.96, "HISS": 4.63, "r²SCAN": 4.26}, "barrier_rests_on_an_extended_curve_in": "DD-r²SCAN and r²SCAN", "barrier_on_the_curves_eV": {"HSE06": 0.0, "DD-r²SCAN": 0.02, "HISS": 0.0, "r²SCAN": 0.01}, "Marcus's_barrier_eV": {"HSE06": 0.1, "DD-r²SCAN": 0.19, "HISS": 0.04}, "emitted_light_eV": {"HSE06": 0.09, "DD-r²SCAN": 0.54, "r²SCAN": 0.32}, "no_cross_section": "No usable electron–phonon coupling was obtained."}, "hole_capture": {"reaction": "Sn_Hf–Sr_Hf(-1) + h⁺ → Sn_Hf–Sr_Hf(0)", "centre": "attractive", "energy_released_eV": {"HSE06": 1.34, "DD-r²SCAN": 1.62, "HISS": 1.95, "r²SCAN": 0.33}, "Marcus's_barrier_eV": {"HSE06": 0.28, "DD-r²SCAN": 0.23, "HISS": 0.23}, "absorbed_light_that_frees_the_carrier_eV": {"HSE06": 5.63, "DD-r²SCAN": 6.04, "r²SCAN": 4.27}, "doubts_on_the_cross_section": "The coupling along the line is very weak, as it is where symmetry forbids it, so other vibrations, or a band just past the edge, may carry the capture. An attractive centre often captures much faster through its hydrogen-like states.", "direct_multiphonon_cross_section_at_300_K_cm²": {"HSE06": 2.4e-19, "DD-r²SCAN": 6.6e-18, "HISS": 2.8e-18, "r²SCAN": 3.4e-22}, "its_range_among_the_hybrids_in_decades": 1.4, "in_HSE06": {"coupling_eV_per_u½Å": 0.0016, "coupling_taken_at": "Sn_Hf–Sr_Hf(0)", "Sommerfeld_factor_at_300_K": 15.0, "coefficient_at_300_K_cm³_per_s": 1.6e-12, "cross_section_cm²": {"150 K": 6.8e-21, "450 K": 1.4e-18}, "its_activation_energy_near_300_K_eV": 0.13}}, "agreement_between_methods": {"the_level_lies": {"in the gap's lower half": "HSE06, DD-r²SCAN, HISS and r²SCAN"}, "the_lower_barrier_on_the_curves_is": {"the electron's": "HSE06, DD-r²SCAN, HISS and r²SCAN"}, "the_electron's_capture_is": {"inverted": "HSE06, DD-r²SCAN and r²SCAN", "not inverted": "HISS"}, "the_hole's_capture_is": {"not inverted": "HSE06, DD-r²SCAN, HISS and r²SCAN"}, "range_of_λ_among_the_hybrids_as_percent_of_its_mean": 16}, "atoms_in_HSE06": {"orbital_that_takes_the_carrier": "By Löwdin's projections at x = 0.5 and one k-point, which can make like atoms differ, it has 44% on O2 (mostly p) and 42% on O1 (mostly p), and 2% on the half of the atoms that is furthest from the defect.", "bonds_and_near_distances_that_change_most_Å_from_0_to_-1": ["O1–O2 1.455 → 2.119", "O1–Sr1 2.800 → 2.437", "O1–Hf2 2.827 → 3.034", "O5–Sr1 3.252 → 3.453", "Hf3–O2 2.301 → 2.142", "Hf2–O2 2.243 → 2.167"], "columns": "atom | place at x = 0, in Å from the defect's middle | move to x = 1, in Å | moments at x = 0 and 1, in μB | Bader charges likewise", "nearest_atoms": ["O1 | -0.82 0.06 -0.56 | 0.39 0.13 0.17 | 0.00 0.42 | -0.74 -1.09", "Sn1 | -1.02 -1.52 0.73 | 0.02 0.10 -0.09 | 0.00 0.00 | 2.61 2.62", "Sr1 | 1.67 1.16 0.08 | 0.06 0.04 -0.01 | 0.00 0.02 | 1.62 1.60", "O2 | -2.09 0.02 -1.27 | -0.21 -0.02 -0.10 | 0.00 0.49 | -0.75 -1.06", "O3 | 0.82 -2.24 0.71 | -0.02 -0.04 0.03 | 0.00 0.00 | -1.36 -1.36", "O4 | -2.12 -2.86 1.72 | 0.03 0.04 -0.04 | 0.00 0.00 | -1.39 -1.39", "O5 | -0.14 -0.46 2.24 | -0.05 -0.08 0.10 | 0.00 0.00 | -1.37 -1.37", "O6 | -1.72 -2.58 -0.89 | 0.02 0.00 -0.03 | 0.00 0.00 | -1.39 -1.39", "O7 | -2.56 -0.19 1.42 | 0.00 0.02 -0.01 | 0.00 0.00 | -1.40 -1.40", "Hf1 | -0.54 1.07 -2.43 | -0.05 -0.09 0.12 | 0.00 0.00 | 2.72 2.74", "O8 | 0.66 3.05 0.79 | 0.02 0.03 0.00 | 0.00 0.00 | -1.35 -1.34", "O9 | 2.69 -0.26 1.59 | -0.01 0.00 0.01 | 0.00 0.00 | -1.39 -1.40", "O10 | 1.10 2.03 -2.07 | -0.03 0.00 0.00 | 0.00 0.00 | -1.35 -1.35", "O11 | 3.09 -0.32 -1.22 | 0.02 -0.01 -0.01 | 0.00 0.00 | -1.40 -1.40", "Hf2 | -3.21 1.43 0.06 | 0.03 -0.04 -0.03 | 0.00 0.00 | 2.76 2.77", "Hf3 | -2.80 -1.71 -2.62 | -0.01 0.03 0.01 | 0.00 0.01 | 2.76 2.76"]}, "curves_in_HSE06": {"columns": "x | Q in u½Å | the cell's energy in eV above its own minimum, of Sn_Hf–Sr_Hf(0) | of Sn_Hf–Sr_Hf(-1). Brackets mark a point that the curve leaves out, as one charge's electrons are changing their state there or before it, and a dash one that wasn't obtained.", "points": ["-0.48 | -1.84 | 2.663 | –", "-0.38 | -1.45 | 1.448 | –", "-0.27 | -1.03 | 0.630 | –", "-0.18 | -0.70 | 0.260 | (4.674)", "0.00 | 0.00 | 0.000 | 4.009", "0.25 | 0.96 | 0.308 | 2.006", "0.50 | 1.92 | 0.937 | 0.763", "0.75 | 2.88 | 1.540 | 0.166", "1.00 | 3.84 | (1.908) | 0.000", "1.22 | 4.69 | (2.083) | 0.107", "1.53 | 5.89 | (2.297) | 0.564", "1.87 | 7.17 | – | 1.374", "2.24 | 8.59 | – | 2.504"]}, "host_crystal": {"primitive_cell_Å": ["5.1136 0.0000 -0.0068", "0.0000 5.1816 0.0000", "-0.8647 0.0000 5.2237"], "supercell_matrix": [[-1, 2, -1], [1, 2, 1], [2, -1, -1]], "nearest_image_Å": 12.4, "means_over_directions_in_r²SCAN": {"optical_permittivity": 4.55, "static_permittivity": 17.6, "mean_longitudinal_optical_phonon_meV": 83}, "masses_of_one_band_and_valley_in_HSE06": {"electron": {"density_of_states": 1.6, "harmonic_mean": 1.3}, "hole": {"density_of_states": 3.1, "harmonic_mean": 2.7}}}, "notes_on_the_results": {"notes_with_values_in_HSE06_unless_they_name_another_method": ["At the other charge's structure Sn_Hf–Sr_Hf(0) has a lower electronic state than the one whose values are given: by 0.71 eV in HSE06 (net spin 2 μB), 0.82 eV in DD-r²SCAN (net spin 2 μB), 0.80 eV in HISS (net spin 2 μB) and 0.46 eV in r²SCAN (net spin 2 μB).", "In HSE06 the relaxation energy of Sn_Hf–Sr_Hf(0) is from a calculated point that the curves leave out, where the carrier has partly spread. The extended curve passes above it, at 2.51 eV, since the spreading lowers that point and the extension can overshoot.", "In r²SCAN the relaxation energy of Sn_Hf–Sr_Hf(0) is from a calculated point that the curves leave out, where the carrier has partly spread. The extended curve passes above it, at 1.23 eV, since the spreading lowers that point and the extension can overshoot."]}, "run_times": ["HSE06 relaxation and search for lower electronic states in our DFT code, 3 runs (144 atoms): 33 to 49 s each on one H100.", "HSE06 in our DFT code: both charges' relaxations, the points of both curves, and the searches for lower electronic states (144 atoms): 250 s on one H100.", "HSE06 relaxation of the perfect supercell, and band edges in the primitive cell, in our DFT code (144 atoms): 19 s on one H200.", "HSE06 electron–phonon couplings with the band edges in our DFT code (144 atoms): 76 s on one H100.", "DD-r²SCAN in our DFT code: both charges' relaxations, the points of both curves, and the searches for lower electronic states (144 atoms): 353 s on one H100.", "DD-r²SCAN relaxation of the perfect supercell, and band edges in the primitive cell, in our DFT code (144 atoms): 17 s on one H200.", "HISS in our DFT code: both charges' relaxations, the points of both curves, and the searches for lower electronic states (144 atoms): 336 s on one H100.", "HISS relaxation of the perfect supercell, and band edges in the primitive cell, in our DFT code (144 atoms): 49 s on one H200.", "r²SCAN in our DFT code: both charges' relaxations, the points of both curves, and the searches for lower electronic states (144 atoms): 1,241 s on 32 vCPUs (Intel Xeon 6975P-C).", "r²SCAN relaxation of the perfect supercell, and band edges in the primitive cell, in our DFT code (144 atoms): 20 s on 32 vCPUs (AMD EPYC)."]}